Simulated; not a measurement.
{"formula": "MgTi5", "space_group": "Cm", "property": "relaxed structure and formation energy", "method": {"name": "r²SCAN", "program": "dft", "known_error": "On alloys and other crystals with few anions or none in our tests, it missed measured formation enthalpies by 0.05 eV per atom and volumes by 1.5% on average. Its competing phases and elements may have used any of our builds. Put on one zero, their energies agreed within 0.13 meV per atom in nine of ten, but about one magnetic run in fifty ended in another state."}, "notes": ["A learned potential took the relaxation's first steps, and DFT finished it. No distortion of lower symmetry was looked for, except any that an order of spins or orbitals brings, so the crystal may be unstable against one.", "The hull is built from a list of measured and predicted phases of these elements, in the same method. Most of those were relaxed by a learned potential and then loosely by DFT, which in a few left the potential's cell as it was.", "In our tests the cohesive energies of 22 transition metals missed by 0.4 eV per atom on average, and a compound carries its elements' errors in proportion.", "The states at the Fermi level are averaged over about 0.1 eV.", "A label such as Ti1 counts that element's sites, in the structure's order.", "The formation energy is relative to hcp Mg and ω-Ti (lower in r²SCAN than its usual form)."], "caution": "Some of these results are doubtful; see the notes after them.", "values": {"formation_energy_eV_per_atom": 0.096, "energy_above_hull_meV_per_atom": 96, "cohesive_energy_eV_per_atom": 4.09, "band_gap_eV": 0.0, "states_at_fermi_level_per_eV_per_atom": 0.9, "unenhanced_sommerfeld_coefficient_mJ_per_K2_per_mol_of_atoms": 2.13, "density_g_per_cm3": 4.05, "volume_Å3_per_atom": 18.02, "magnetic_order": "antiferromagnetic", "kind_of_order_is_decided_in_this_method": true, "net_moment_μB_per_formula_unit": 0.0, "dimensions_of_bonding": 3, "is_polar": true, "nearest_neighbours_Å": {"Ti–Ti": 2.78, "Mg–Mg": 2.86}, "neighbours": {"Mg": "2 Mg at 2.86 Å and 10 Ti at 2.88 to 3.08 Å [anticuboctahedron]", "Ti1": "11 Ti at 2.79 to 3.10 Å and 1 Mg at 2.95 Å [anticuboctahedron]", "Ti2": "10 Ti at 2.78 to 3.10 Å and 2 Mg at 3.01 Å [anticuboctahedron]", "Ti3": "10 Ti at 2.78 to 3.04 Å and 2 Mg at 3.05 Å [anticuboctahedron]", "Ti4": "10 Ti at 2.86 to 3.02 Å and 2 Mg at 3.08 Å [anticuboctahedron]", "Ti5": "9 Ti at 2.86 to 3.04 Å and 3 Mg (1 at 2.88 and 2 at 3.00 Å) [anticuboctahedron]"}, "lowest_mixture_of_other_formulas": [{"formula": "Ti", "share_of_atoms": 0.833}, {"formula": "Mg", "share_of_atoms": 0.167}], "energy_above_that_mixture_meV_per_atom": 96}, "structure": {"cell": {"a": 11.008, "b": 2.856, "c": 7.078, "beta": 103.65}, "sites": [["Mg", "2a", 0, 0, 0], ["Ti", "2a", 0.0709, 0, 0.6232], ["Ti", "2a", 0.3293, 0, 0.6655], ["Ti", "2a", 0.3999, 0, 0.3133], ["Ti", "2a", 0.6782, 0, 0.3414], ["Ti", "2a", 0.7341, 0, 0.9669]], "relaxed_in": "r²SCAN", "before_relaxation": {"source": "a calculated one from the Alexandria database", "space_group": "Cm", "cell": {"a": 10.943, "b": 2.892, "c": 6.997, "beta": 104.46}, "sites": [["Mg", "2a", 0, 0, 0], ["Ti", "2a", 0.0627, 0, 0.6131], ["Ti", "2a", 0.327, 0, 0.668], ["Ti", "2a", 0.3953, 0, 0.3036], ["Ti", "2a", 0.6775, 0, 0.3424], ["Ti", "2a", 0.7305, 0, 0.955]]}}, "notes_on_the_results": {"notes": ["Another structure of this formula, one from the Materials Project in space group P-6m2, lies 23 meV per atom below the crystal. That structure has a formation energy of 0.073 eV per atom and 18.0 Å³ per atom, and is listed with 6 atoms in its primitive cell. On its own mesh of k-points, that structure's gap is zero in r²SCAN.", "DFT often gives a metal weak moments that the real one lacks, so this one's may not be real."]}, "run_times": {"relaxation_and_ground_state": ["The learned potential PET-MAD, first guess at the structure, which DFT may not use (6 atoms): 10 s on 4 vCPUs (Intel Xeon).", "r²SCAN single point, 8 runs (6 atoms): from 8 s (375 k-points, light settings) to 28 s (375 k-points, spin-polarised, light settings) on 4 vCPUs (AMD EPYC), summing to 2.4 min.", "r²SCAN single point, 19 runs (spin-polarised): from 15 s to 80 s (both of those: 12 atoms, 200 k-points, light settings) on 16 vCPUs, summing to 10 min.", "r²SCAN relaxation, 2 runs (spin-polarised): 30 s (6 atoms, 400 k-points, 7 steps) and 51 s (12 atoms, 192 k-points, 6 steps) on 16 vCPUs.", "r²SCAN single point (12 atoms, 192 k-points, spin-polarised, light settings): 61 s on 16 vCPUs (AMD EPYC).", "r²SCAN single point with band energies (12 atoms, 480 k-points, bands at 291 k-points, spin-polarised): 3.4 min on 16 vCPUs (Intel Xeon).", "Together these used 4.4 vCPU-hours."]}}